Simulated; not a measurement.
{"formula": "HfNCl", "space_group": "R-3m", "property": "Seebeck coefficient against doping and temperature", "of": {"carriers": "electrons"}, "method": {"name": "Boltzmann equation at a constant relaxation time, on HSE06's bands with spin–orbit coupling, as our own script fitted them to its levels and r²SCAN's", "program": "The DFT code and BoltzTraP2 26.3.1", "known_error": "In our only tests with gaps over 1 eV in r²SCAN, on three oxides and TiCoSb, whose gaps reach 2.2 eV, it fell short of all 14 measured coefficients, typically by a third. Our checks add no k-points between the lines that a note describes, so a value can occasionally be off by several times what they show, above all where many bands cross near an edge, as in a supercell."}, "notes": ["Each mass is that of one parabolic band with as many electrons and the same conductivity or Seebeck coefficient.", "While one sign of carrier conducts, the coefficient depends on how the relaxation time changes with energy, and not on its length. The second set of values has scattering in proportion to the density of states, which in doped crystals missed measurements by more, nearly always falling short, and sometimes had the wrong sign.", "The highest power factor is sought among the dopings of 10¹⁷ to 10²¹ per cm³ that give the coefficient the carriers' own sign, and leave the Fermi level within 0.5 eV of the gap.", "Doping only moves the Fermi level in the static crystal's bands, which is crude at 10²¹ per cm³. Phonon drag and polarons are left out, and whether the crystal can be so doped or so heated isn't calculated.", "The remaining notes are on the crystal's structure and ground state.", "The gap in r²SCAN+rVV10 is typically 20 to 30% too narrow, by our tests."], "caution": "Some of these results are doubtful; see the notes after them.", "structure": {"cell": {"a": 3.565, "c": 27.67}, "sites": [["Hf", "6c", 0, 0, 0.1196], ["N", "6c", 0, 0, 0.1976], ["Cl", "6c", 0, 0, 0.3878]], "relaxed_in": "r²SCAN+rVV10", "starting_structure": "a calculated one from the Materials Project"}, "values": {"net_doping_per_cm3": [1e+18, 1e+19, 1e+20, 1e+21], "seebeck_coefficient_microvolt_per_K": {"300 K": [-593, -395, -197, -37], "600 K": [-653, -454, -256, -72], "900 K": [-688, -489, -291, -99]}, "seebeck_coefficient_with_scattering_by_density_of_states_microvolt_per_K": {"300 K": [-593, -394, -196, -37], "600 K": [-652, -454, -255, -70], "900 K": [-686, -488, -289, -96]}, "seebeck_coefficient_by_axis_microvolt_per_K": {"a": {"300 K": [-593, -395, -197, -37], "600 K": [-653, -454, -256, -72], "900 K": [-688, -489, -291, -99]}, "c": {"300 K": [null, null, null, null], "600 K": [null, null, null, null], "900 K": [null, null, null, null]}}, "conductivity_over_relaxation_time_1e18_per_ohm_m_s": {"300 K": [0.033, 0.33, 3.3, 33], "600 K": [0.033, 0.33, 3.3, 33], "900 K": [0.033, 0.33, 3.3, 33]}, "conductivity_over_relaxation_time_by_axis_1e18_per_ohm_m_s": {"a": {"300 K": [0.05, 0.5, 5.0, 50], "600 K": [0.05, 0.5, 5.0, 49], "900 K": [0.05, 0.5, 5.0, 49]}, "c": {"300 K": [null, null, null, null], "600 K": [null, null, null, null], "900 K": [null, null, null, null]}}, "fermi_level_above_the_conduction_band_bottom_eV": {"300 K": [-0.13, -0.06, 0.0, 0.19], "600 K": [-0.29, -0.17, -0.04, 0.19], "900 K": [-0.46, -0.28, -0.1, 0.19]}, "conductivity_mass_in_electron_masses": {"300 K": [0.84, 0.84, 0.84, 0.85], "600 K": [0.84, 0.84, 0.85, 0.85], "900 K": [0.85, 0.85, 0.85, 0.86]}, "seebeck_mass_in_electron_masses": {"300 K": [2.2, 2.2, 2.0, 1.3], "600 K": [1.7, 1.7, 1.7, 1.2], "900 K": [1.5, 1.5, 1.5, 1.2]}, "highest_power_factor_over_relaxation_time_1e10_W_per_m_K2_s": {"300 K": 13, "600 K": 27, "900 K": 39}, "doping_at_that_power_factor_per_cm3": {"300 K": 1e+20, "600 K": 3e+20, "900 K": 4e+20}, "seebeck_coefficient_at_that_power_factor_microvolt_per_K": {"300 K": -168, "600 K": -168, "900 K": -166}, "gap_of_these_bands_eV": 3.19}, "ground_state": {"method": "r²SCAN+rVV10", "program": "dft", "energy_above_hull_meV_per_atom": 0, "magnetic_order": "none"}, "notes_on_the_results": {"notes": ["The bands are r²SCAN's, corrected by a fit to HSE06's own levels at 53 k-points. Near the edges the fit misses a point that is left out of it by about 1 meV, on average.", "The bands have a gap of 3.19 eV, against a gap of 2.48 eV in r²SCAN with spin–orbit coupling.", "Within 0.3 eV of their bottom, the conduction bands have minima at a point near k = (0.33, 0.33, 0.18) (2 valleys). Here k is in the reciprocal axes of the conventional cell. Valleys with a barrier of under 15 meV between them count as one. Where two bands cross, the interpolation can make the crossing look like a valley.", "The sums count the calculated bands' states within 1.2 eV of the band edges, with BoltzTraP2's limit on the Fermi function's argument (fd._FD_XMAX) set to 60. For the second set, our script finds the mean squared velocity at each energy in bins of 0.005 meV, on up to eight randomly shifted k-meshes.", "BoltzTraP2 interpolated the bands from 356 k-points that symmetry leaves distinct, and misses further points near the edges by about 1 meV. The crystal's lattice planes lie up to 9.2 Å apart, so each k-point near a band edge was put on a line of 12 across the zone, at right angles to those planes. As a check, the sums were repeated with lines of half as many, and with a Fourier series that is smoother from one line to the next, each time with other random shifts. That changes the given tables of Seebeck coefficients and conductivities by 1% or less, with a coefficient's size taken as at least 86 μV/K and at most 500. The values along an axis are null wherever it conducts under 2% as well as the best, since the fit's errors of a few meV can exceed the bands' own dispersion along it.", "The values without an axis are for grains of all orientations side by side. It can conduct under 5% as well along c as it does at best, so the coefficient there is of little use."]}, "run_times": {"this_property": ["r²SCAN single point, 2 runs (6 atoms): 6 s (100 k-points) and 10 s (432 k-points) on 4 vCPUs (AMD EPYC).", "r²SCAN single point with band energies, 2 runs (6 atoms, 100 k-points): 7 s (bands at 12 k-points) and 10 s (bands at 89 k-points) on 4 vCPUs (AMD EPYC).", "r²SCAN+SOC single point with band energies, 2 runs (6 atoms, 100 k-points): 11 s (bands at 49 k-points) and 11 s (bands at 95 k-points) on 16 vCPUs (Intel Xeon).", "r²SCAN+SOC single point with band energies, 3 runs (6 atoms, 100 k-points): from 14 s (bands at 7 k-points) to 17 s (bands at 8 k-points) on 4 vCPUs (Intel Xeon), summing to 47 s.", "Gaussian-process model of a hybrid's correction to the bands, 3 runs: 1 s each on 4 vCPUs (AMD EPYC), summing to 3 s.", "HSE06+SOC single point with band energies, 2 runs (6 atoms, 49 k-points, light settings): 76 s (bands at 20 k-points) and 88 s (bands at 25 k-points) on 16 vCPUs (Intel Xeon).", "r²SCAN+SOC single point with band energies, 2 runs (6 atoms, 100 k-points, bands at 111 k-points): 16 s each on 16 vCPUs (Intel Xeon).", "BoltzTraP2, band interpolation and Boltzmann transport, 3 runs (6 atoms, 3 bands): from 14 s (221 irreducible k-points) to 15 s (356 irreducible k-points) on 4 vCPUs (AMD EPYC), summing to 43 s.", "BoltzTraP2, band interpolation and search for valleys (6 atoms, 3 bands, 140 irreducible k-points): 5 s on 4 vCPUs (AMD EPYC).", "Together these used 67 vCPU-minutes."]}}